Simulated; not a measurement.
{"formula": "CaAg7Ga5", "space_group": "Imm2", "property": "plasma frequency and Fermi velocity", "method": {"name": "r²SCAN", "program": "The DFT code and BoltzTraP2 26.3.1", "known_error": "In our tests on 28 metals, its plasma frequencies missed the measured ones by 13% in the median and were mostly too high, most of all in the magnets Fe and FeSn, at 1.7 and 2.6 times the measured."}, "notes": ["BoltzTraP2 interpolated the bands from 1220 irreducible k-points. The sums over the Fermi surface are at 300 K, without spin–orbit coupling. The plasma frequency is Drude's, unscreened. All electrons are taken to have one mean free path λ, which isn't calculated. Correlations that make electrons heavier are left out."], "values": {"plasma_frequency_eV": 4.77, "rms_fermi_velocity_1e5_m_per_s": 7.07, "resistivity_times_mean_free_path_1e-16_ohm_m2": 16.9, "lowest_plasma_frequency_eV": 3.58, "highest_plasma_frequency_eV": 5.3, "resistivity_times_mean_free_path_along_best_axis_1e-16_ohm_m2": 13.6, "resistivity_times_mean_free_path_along_worst_axis_1e-16_ohm_m2": 26.6}, "structure": {"cell": {"a": 5.326, "b": 9.381, "c": 9.261}, "sites": [["Ca", "2a", 0, 0, 0], ["Ag", "2a", 0, 0, 0.34], ["Ag", "2a", 0, 0, 0.6472], ["Ag", "2b", 0, 0.5, 0.2809], ["Ag", "4d", 0, 0.287, 0.5043], ["Ag", "4d", 0, 0.3484, -0.0002], ["Ga", "2b", 0, 0.5, 0.7197], ["Ga", "8e", 0.249, 0.2522, 0.2532]], "relaxed_in": "r²SCAN", "starting_structure": "a calculated one from the Alexandria database"}, "ground_state": {"method": "r²SCAN", "program": "dft", "energy_above_hull_meV_per_atom": 55, "magnetic_order": "none"}, "notes_on_the_results": {"notes": ["The plasma frequency is 5.30 eV along b, 5.22 along a and 3.58 along c, with a root mean square of 4.77. On their own k-mesh, these sums have 0.31 states per eV and atom at the Fermi level.", "The resistivity times λ is 13.6 × 10⁻¹⁶ Ω m² along b, 15.1 along a and 26.6 along c, with a harmonic mean of 16.9."]}, "run_times": {"this_property": ["r²SCAN single point with band energies, 8 runs (13 atoms, 180 k-points): from 10 s (bands at 59 k-points) to 2.0 min (bands at 320 k-points) on 16 vCPUs, summing to 7.5 min.", "BoltzTraP2, band interpolation and Boltzmann transport, 4 runs (13 atoms, 6 bands): from 6 s (59 irreducible k-points) to 17 s (1,220 irreducible k-points) on 4 vCPUs (AMD EPYC), summing to 39 s.", "Together these used 2.0 vCPU-hours."]}}